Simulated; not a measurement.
{"step": "SiCl2CH3* → CH3* + SiCl2*", "face": "Co(0001)", "about": "Part of a network of reactions for the thermal atomic layer deposition of Co on itself. The slab was cut from the crystal at rev-vdW-DF2's lattice (a = 2.478, c = 4.003 Å), and is 6.0 Å thick, with its lowest 50% of atoms held. It's a magnet in rev-vdW-DF2, with up to 1.7 μB on an atom, and the learned potentials that proposed its structures take no spin. In rev-vdW-DF2's tests of this slab with Cl, CO and an adatom, a finer k-mesh than the energies' moved an energy of adsorption by up to 0.02 eV (1.2%), a wider cell (where the site was the same) by 0.01 eV (0.7%), and more held layers by 0.02 eV (0.9%), where the percentages are of those energies' mean size. r²SCAN+rVV10 makes the clean slab a stronger magnet than rev-vdW-DF2 does (1.80 μB an atom against 1.67), and can stand apart on it: counted from CH₄ and H₂, it puts a C atom 0.67 eV higher, against at most 0.13 on the pure metals without spin.", "method": "Plane-wave PAW DFT in our DFT code. rev-vdW-DF2 made the structures and vibrations, from starts that learned potentials proposed, and r²SCAN+rVV10, optB88-vdW and RPBE are single points on those structures. optB88-vdW is close kin to rev-vdW-DF2, so their agreement shows little, and RPBE has no dispersion, so it binds large fragments too weakly. A star marks what is adsorbed. Each fragment is alone in its cell on a clean face, where a film that grows is crowded and rough. Energies are electronic, with no zero-point energy unless they say so. The slab is Co64, with its lowest 32 atoms held, in a cell of 0.85 nm² by 22.5 Å, with a dipole correction. Its k-mesh is 2×2 shifted for structures and 3×3 shifted for energies, which are extrapolated from a Gaussian smearing of 0.2 eV. Each energy had a search for lower electronic states. rev-vdW-DF2's also tested for a magnet, and the other methods have spin only where it found one. Wavenumbers are with the slab held still, so by the reduced mass the stretch of a bond to one of its atoms is too low, by up to about half where that atom is much the lighter. Reactants and products are each at their lowest found, and apart, from runs that aren't among those timed here. Atoms count as bonded within 1.22 times the sum of their covalent radii plus 0.1 Å, and hollows of different stacking aren't told apart.", "search": "The learned potential PET-MAD began 18 scans and 40 guesses with the bonds half made, and refined the lowest, which it also tried at 24 other places. Another learned potential climbed from 32 copies of the lowest tops. DFT tried 2 of the lowest paths, and a lower one may exist. Moves between sites and conformers are taken to be faster than the step. One calculator jumped between all these structures, which is the likely cause of any warning on its trajectory's energy.", "known_errors": ["Against 15 barriers of small molecules on Ru, Rh, Ir and NiAl, derived from measurements (three are those of functionals that match molecular beams, one of them RPBE), the mean absolute error was 0.41 eV (46% of the mean size) in rev-vdW-DF2, 0.50 (55%) in r²SCAN+rVV10, 0.35 (39%) in optB88-vdW and 0.16 (18%) in RPBE. On average rev-vdW-DF2 put the 7 from the gas 0.56 eV (77%) too low, the 5 splittings on the surface 0.29 eV (31%) too low and the 3 recombinations 0.28 eV (22%) too high. In rev-vdW-DF2, 29 differences between them of over 0.2 eV (0.87 on average) were 58% off, and 86% had the right sign. So rev-vdW-DF2 missed our pass mark (0.2 eV and 25%, with differences under 50% off and 85% right in sign). RPBE met it. Trends between faces are barely tested. No measured case had a halogen, a precursor or a large ligand, or was on Mo or a silicide.", "A random 162 steps were searched again on PET-MAD alone, about three times as hard and from another seed. In rev-vdW-DF2 its top was over 0.1 eV lower (about 14% of a typical barrier) in 24, and that much higher in 11. Only 10 of the lower ones were converged saddles that lead to the products, and those were at most 0.5 eV lower.", "As a test of the program alone, VASP made r²SCAN+rVV10 single points on the same structures for 1099 steps of smaller fragments without spin. Its barriers differed from our DFT code's by a mean 0.004 eV (0.6% of their mean size), and by at most 0.03."], "outcome": "The top is a saddle that was converged on DFT's forces, with a negative curvature along its mode. DFT relaxations from its two sides gave the structures before and after it. Those could stop at 0.05 eV/Å, so either may be a shelf and no true minimum.", "top_above_the_reactants_eV": {"rev-vdW-DF2": 0.8, "r²SCAN+rVV10": 0.88, "optB88-vdW": 0.87, "RPBE": 0.91, "range": "0.11 eV, 13% of their mean size (0.08 eV without RPBE)"}, "reaction_energy_eV": {"rev-vdW-DF2": 0.18, "r²SCAN+rVV10": 0.29, "optB88-vdW": 0.28, "RPBE": 0.31, "range": "0.13 eV, 49% of their mean size (0.11 eV without RPBE)", "signs": "agree"}, "rates": {"about": "By transition-state theory, at kT/h over the highest in free energy of the top and the two sides, with no tunnelling, diffusion or count of equivalent paths. Where two fragments meet, a constant is per site, and is to be multiplied by both coverages. The adsorbate's atoms vibrate harmonically on a rigid slab, with imaginary modes and those under 50 cm⁻¹ raised to that, which understates the entropy of what is loosely bound.", "°C": [200, 300, 400], "forward": {"rev-vdW-DF2_zero_point_change_to_the_top_eV": -0.05, "rev-vdW-DF2_prefactor_over_the_top_at_300_°C_per_s": "1.1e+12", "log10_rate_constant_per_s": {"rev-vdW-DF2": [4.0, 5.4, 6.4], "r²SCAN+rVV10": [3.2, 4.7, 5.8], "optB88-vdW": [3.3, 4.8, 5.9], "RPBE": [2.8, 4.4, 5.6], "range": [1.2, 1.0, 0.8], "range_without_RPBE": [0.8, 0.7, 0.6]}}, "backward": {"rev-vdW-DF2_zero_point_change_to_the_top_eV": 0.03, "rev-vdW-DF2_prefactor_over_the_top_at_300_°C_per_s": "2.4e+12", "log10_rate_constant_per_s": {"rev-vdW-DF2": [5.5, 6.7, 7.5], "r²SCAN+rVV10": [5.8, 6.9, 7.7], "optB88-vdW": [5.9, 7.0, 7.8], "RPBE": [5.6, 6.8, 7.6], "range": [0.4, 0.3, 0.3], "range_without_RPBE": [0.4, 0.3, 0.3]}}}, "in_rev-vdW-DF2": {"apart": {"SiCl2CH3*": "Si to 3 Co; Cl to 1 Co (×2)", "CH3*": "C to 3 Co", "SiCl2*": "Si to 3 Co; Cl to 1 Co"}, "along_the_path": {"before": {"eV_against_the_top_on_the_structures_mesh": -0.75, "parting_C1–Si5_Å": 1.87, "bonded": "Si to 1 Co; Cl to 1 Co (×2)"}, "top": {"eV_against_the_top_on_the_structures_mesh": 0.0, "parting_C1–Si5_Å": 2.23, "bonded": "C to 1 Co; Si to 3 Co; Cl to 1 Co"}, "after": {"eV_against_the_top_on_the_structures_mesh": -0.3, "parting_C1–Si5_Å": 2.9, "bonded": "C to 2 Co; H to 1 Co; Si to 3 Co; Cl to 1 Co"}}, "at_the_top": {"bonds_to_the_slab_Å": {"C1–Co(s)": [2.16], "Si5–Co(s)": [2.21, 2.22, 2.65], "Cl7–Co(s)": [2.54]}, "own_bonds_Å": {"C1–H2": 1.12, "C1–H3": 1.11, "C1–H4": 1.1, "C1–Si5": 2.23, "Si5–Cl6": 2.08, "Si5–Cl7": 2.19}, "bader_charge_e": -0.14, "bader_charges_e": {"C1": -0.45, "H2": -0.0, "H3": 0.06, "H4": 0.04, "Si5": 1.62, "Cl6": -0.73, "Cl7": -0.68}, "work_function_eV": {"clean": 5.21, "with_it": 5.05}, "d_band_centre_of_the_bonded_atoms_when_clean_eV": -1.39, "moment_of_the_cell_μB": {"clean": 106.89, "with_it": 105.5}, "largest_move_of_a_slab_atom_Å": 0.17, "wavenumbers_cm-1": "187i 38 67 95 109 134 186 207 257 267 366 380 523 638 702 1208 1331 1396 2646 2898 3005", "structure_Å": "C1 0.00 0.00 2.14; H2 1.02 0.42 1.91; H3 -0.23 0.60 3.04; H4 0.11 -1.04 2.48; Si5 -2.18 0.35 1.84; Cl6 -2.71 -0.75 3.52; Cl7 -2.21 2.40 2.60; Co(s) -0.79 0.11 0.14; Co(s) -3.39 0.13 -0.01; Co(s) -2.11 2.33 0.07"}}, "run_times": ["a search for a fragment's poses with the learned potential PET-MAD (71 atoms): 759 s on 16 vCPUs (Intel Xeon).", "a search for a step's saddles with the learned potential PET-MAD (71 atoms): 936 s on 16 vCPUs (AMD EPYC).", "rev-vdW-DF2 search for a saddle and its ends in our DFT code, with the learned potential PET-MAD choosing the steps, 2 runs (71 atoms): 1,012 to 1,020 s each on 16 vCPUs (AMD EPYC, Intel Xeon).", "rev-vdW-DF2 relaxation of a slab in our DFT code (64 atoms): 82 s on 16 vCPUs (Intel Xeon).", "rev-vdW-DF2 single point on a slab in our DFT code, with a search for lower electronic states, 3 runs (64 to 71 atoms): 138 to 298 s each on 16 vCPUs (Intel Xeon).", "r²SCAN+rVV10 single point on a slab in our DFT code, with a search for lower electronic states, 2 runs (64 to 71 atoms): 241 to 890 s each on 16 vCPUs (AMD EPYC, Intel Xeon).", "optB88-vdW single point on a slab in our DFT code, with a search for lower electronic states, 2 runs (64 to 71 atoms): 277 to 486 s each on 16 vCPUs (Intel Xeon).", "RPBE single point on a slab in our DFT code, with a search for lower electronic states, 2 runs (64 to 71 atoms): 124 to 271 s each on 16 vCPUs (AMD EPYC).", "searches for saddles and their ends with a learned potential, and not DFT (71 atoms): 20 s on one shared H100.", "rev-vdW-DF2 force constants of an adsorbate by finite differences in our DFT code, 2 runs (71 atoms): 478 to 705 s each on 16 vCPUs (AMD EPYC, Intel Xeon)."]}